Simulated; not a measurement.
{"formula": "TaVCSe2", "space_group": "P3m1", "property": "magnetic ground state among collinear orders", "method": {"name": "r²SCAN+rVV10", "program": "dft", "known_error": "On metals of V to Ni other than oxides and halides in our tests, it told rightly whether a magnet has a net moment or is an antiferromagnet in 82 of 96, made strong magnets' net moments 14% too large on average, and gave moments to 13 of 22 that have no magnetic order. Its competing phases and elements may have used any of our builds. Put on one zero, their energies agreed within 0.13 meV per atom in nine of ten, but about one magnetic run in fifty ended in another state."}, "notes": ["The moments are spins alone, and a site's is that within a sphere whose radius is about 0.4 of its atom's shortest bond.", "The values with spin–orbit coupling rest on a further run, with no atom moved and the spins started along c. All the others leave it out.", "Plain r²SCAN's moments in the antiferromagnetic metals that we tested were about right where the measured ones are large, but 1 to 2 μB too high where those are about 2 μB or less. Plain r²SCAN also gives moments, small or large, to many metals that have no magnetic order."], "caution": "Some of these results are doubtful; see the notes after them.", "structure": {"cell": {"a": 3.233, "c": 8.923}, "sites": [["Ta", "1a", 0, 0, 0], ["V", "1b", "1/3", "2/3", 0.2467], ["C", "1c", "2/3", "1/3", 0.1306], ["Se", "1a", 0, 0, 0.4341], ["Se", "1b", "1/3", "2/3", 0.7975]], "relaxed_in": "r²SCAN+rVV10", "starting_structure": "a calculated one from the Open Quantum Materials Database"}, "values": {"magnetic_order": "antiferromagnetic", "kind_of_order_is_decided_in_this_method": false, "net_moment_μB_per_formula_unit": 0.0, "site_moments_μB": {"V": [0.31, -0.31]}, "with_spin_orbit": {"sizes_of_spin_moments_μB": {"V": 0.26}}, "without_it_on_the_same_k_points": {"sizes_of_spin_moments_μB": {"V": 0.25}}, "list_of_orders": [{"order": "the ground state's order (spins opposed in 2/3 of the V–V pairs at 3.23 Å and none at 8.92 Å)", "energy_meV_per_magnetic_atom": -1.6}, {"order": "spins opposed in 2/3 of the V–V pairs at 3.23 Å and all at 8.92 Å", "energy_meV_per_magnetic_atom": -1.0}, {"order": "no moments", "energy_meV_per_magnetic_atom": 0}]}, "ground_state": {"method": "r²SCAN+rVV10", "program": "dft", "energy_above_hull_meV_per_atom": 71}, "notes_on_the_results": {"notes": ["By their coarse meshes of k-points, the list's energies can be several meV off.", "The magnetic order is undecided, since the lowest states are too close to rank with confidence. The values are for one of them. Spins are opposed in 2/3 of the V–V pairs at 3.23 Å. The spins form alternating (100) layers, 2.8 Å apart. DFT often gives a metal weak moments that the real one lacks, so this one's may not be real.", "This is the lowest state found from nine collinear starts. The list's distances and energies, per V, are from rougher runs with fewer k-points, on the structure relaxed from parallel spins. With the two compared states relaxed and with the full k-points, this state lies 1.0 meV per V below the state without moments."]}}